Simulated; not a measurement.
{"formula": "AlN", "space_group": "P6_3mc", "property": "a first look at the phonon spectrum and its stability", "method": {"name": "harmonic phonons in a learned potential, starting from the crystal as relaxed in r²SCAN", "program": "the learned potential PET-MAD", "settings": {"potential": "PET-MAD"}, "run_in": "PET-MAD", "by_quantity": ["standard entropy: PET-MAD, harmonic, on a structure that the potential relaxed and DFT didn't, at 298 K", "heat capacity: PET-MAD, harmonic, at constant volume, on a structure that the potential relaxed and DFT didn't, at 298 K", "highest phonon at Γ without LO–TO splitting: PET-MAD, harmonic, on a structure that the potential relaxed and DFT didn't"], "in_general": "The potential, and not DFT, relaxes the crystal. Force constants come from moving each atom in a supercell. A potential has no electric fields or spins, so the LO–TO splitting is missing. In PET-MAD, 14 of 217 non-magnetic crystals known at room temperature have imaginary modes, and nine in ten of the stable ones' entropies lie within 8% of measured ones (CRC Handbook; Robie and Hemingway, 1995). The potential gives the forces, and no DFT is run. Our own scripts relax the crystal, and find the force constants and frequencies at the calculated wavevectors. phonopy interpolates, and the scripts sum over its modes."}, "notes": ["Harmonic phonons in the learned potential PET-MAD, which learned r²SCAN, from moving each atom in a supercell at least 12 Å across. The potential itself relaxed the crystal, to 10.41 Å³ per atom, and every value here is for that structure, which DFT didn't relax. The potential has no electric fields, so a polar insulator's LO–TO splitting is missing, and the top of its spectrum may be too low.", "Dispersion: every mode's frequency in cm⁻¹ along three lines from Γ, in the reciprocal axes of the conventional cell, up to the wave that doubles the primitive cell. A point with * is interpolated."], "structure": {"cell": {"a": 3.107, "c": 4.978}, "sites": [["Al", "2b", "1/3", "2/3", 0], ["N", "2b", "1/3", "2/3", 0.3816]], "relaxed_in": "r²SCAN", "starting_structure": "a measured one from the Crystallography Open Database"}, "values": {"has_no_imaginary_phonon_by_a_learned_potential": true, "lowest_optical_phonon_at_Γ_(negative_if_imaginary)_by_a_learned_potential_in_cm⁻¹": 249, "highest_phonon_at_Γ_without_the_LO_shift_by_a_learned_potential_in_cm⁻¹": 732, "lowest_phonon_among_the_waves_that_double_the_cell_(negative_if_imaginary)_by_a_learned_potential_in_cm⁻¹": 179, "most_imaginary_phonon_(negative_or_0_if_there_is_none)_by_a_learned_potential_in_cm⁻¹": 0, "top_of_the_phonon_spectrum_by_a_learned_potential_in_cm⁻¹": 865, "mean_phonon_frequency_by_a_learned_potential_in_cm⁻¹": 522, "ratio_of_the_lowest_phonon_gap's_upper_edge_to_its_lower_(1_if_there_is_no_gap)_by_a_learned_potential": 1.06, "zero-point_energy_by_a_learned_potential_in_meV_per_atom": 97.1, "vibrational_entropy_at_298_K_by_a_learned_potential_in_J/(K·mol_of_atoms)": 10.1, "harmonic_heat_capacity_at_298_K_by_a_learned_potential_in_J/(K·mol_of_atoms)": 15.1}, "notes_on_the_results": {"notes": ["Stability: no mode is imaginary at the wavevectors that were calculated, and the interpolation finds none between them, though it can miss a weak instability to a uniform strain.", "At Γ the optical modes are at 249 (×2), 548, 603, 651 (×2), 669 (×2) and 732 cm⁻¹. The whole spectrum's top is 865 cm⁻¹.", "On the zone's boundary, where a wave doubles the cell, the lowest mode at each point is 179 cm⁻¹ at A, 233 cm⁻¹ at M and 274 cm⁻¹ at L. The softest has 68% of its kinetic energy on Al and 32% on N, and moves the atoms mostly perpendicular to c.", "Branches, with each element's share of their kinetic energy: 6 from 0 to 567 cm⁻¹ (79% Al, 21% N); 6 from 603 to 865 cm⁻¹ (79% N, 21% Al). The gap between them is 36 cm⁻¹ wide, and the frequency of its upper edge is 1.06 times that of its lower edge.", "The mean frequency is 522 cm⁻¹. By element it is 429 for Al and 615 for N. At 298 K the root-mean-square displacement along one axis, averaged over all directions, is 0.056 Å for Al and 0.059 Å for N.", "The zero-point energy is 97.1 meV per atom, and the vibrational free energy, with it, is 86 meV per atom at 298 K, 32 at 600 K and −90 at 1000 K. At 298 K the entropy is 10.1 and the heat capacity at constant volume 15.1 J/(K·mol of atoms), which is 60% of 3R. These leave out anharmonicity, thermal expansion and any part of the electrons or spins.", "Along (ζ, 0, 0), ζ = 0: 0 (×3), 249 (×2), 548, 603, 651 (×2), 669 (×2), 732; ζ = 1/8*: 91, 93, 165, 264, 305, 532, 604, 650, 666, 670, 728, 756; ζ = 1/4: 171, 183, 309, 314, 401, 503, 609, 651, 665, 680, 722, 858; ζ = 3/8*: 218, 264, 345, 427, 434, 515, 620, 648, 665, 671, 714, 836; ζ = 1/2: 233, 304, 352, 408, 503, 521, 629, 648, 667, 673, 728, 754.", "Along (ζ, ζ, 0), ζ = 0: as above; ζ = 1/6*: 210, 223, 331, 349, 415, 496, 611, 665, 673, 676, 718, 852; ζ = 1/4: 297, 317, 408, 408, 437, 500, 626, 657, 678, 688, 703, 777; ζ = 1/3*: 359 (×2), 366, 444, 467 (×2), 642 (×2), 691, 694 (×2), 724; ζ = 1/2: 233, 304, 352, 408, 503, 521, 629, 648, 667, 673, 728, 754.", "Along (0, 0, ζ), ζ = 0: as above; ζ = 1/8*: 50 (×2), 96, 244 (×2), 523, 651 (×2), 668 (×2), 683, 753; ζ = 1/4: 98 (×2), 177, 231 (×2), 480, 653 (×2), 666 (×2), 774, 808; ζ = 3/8*: 141 (×2), 209 (×2), 255, 424, 656 (×2), 663 (×2), 787, 853; ζ = 1/2: 179 (×4), 343 (×2), 659 (×4), 823 (×2)."]}, "run_times": {"this_calculation": ["The learned potential PET-MAD, relaxation, and finite-displacement phonons in a supercell (256 atoms, 24 displacements): 38 s on 4 vCPUs (AMD EPYC).", "phonopy, phonon spectrum and thermal properties from given force constants (4 atoms): 1 s on 4 vCPUs (Intel Xeon).", "phonopy, phonon dispersion from given force constants (4 atoms): 2 s on 4 vCPUs (Intel Xeon).", "Together these used 2.7 vCPU-minutes."]}}